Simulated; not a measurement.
{"formula": "SrCeAs2", "space_group": "P6_3/mmc", "property": "effective masses", "method": {"name": "r²SCAN+rVV10 without spin–orbit coupling or phonons, as the bare bands' conductivity masses, averaged over each edge's carriers at 300 K", "program": "The DFT code and BoltzTraP2 26.3.1"}, "notes": ["A carrier's mass is the harmonic mean over directions.", "The distance to the next band is the least at one k-point, among the states within 0.1 eV of the edge.", "A density-of-states mass gives the effective density of states at 300 K, and can lie under the conductivity mass where a band isn't parabolic.", "Coordinates of k are in the reciprocal axes of the conventional cell.", "The remaining notes are on the crystal's structure and ground state.", "r²SCAN leaves the 4f electron of trivalent Ce at the Fermi level, which can make an insulator a metal. A partly filled 4f shell has several states in r²SCAN, and a calculation can end in one that is up to 0.1 eV per atom above the lowest."], "caution": "Some of these results are doubtful; see the notes after them.", "structure": {"cell": {"a": 4.291, "c": 14.221}, "sites": [["Sr", "2c", "1/3", "2/3", 0.25], ["Ce", "2a", 0, 0, 0], ["As", "4f", "1/3", "2/3", 0.6097]], "relaxed_in": "r²SCAN+rVV10", "starting_structure": "a calculated one, made by putting other elements into a structure from the Materials Project or the Crystallography Open Database and relaxing it with the learned potential PET-OMat"}, "values": {"electron_mass_mₑ": 27, "electron_masses_by_direction_mₑ": {"in the ab plane": 41, "along c": 16}, "electron_density_of_states_mass_mₑ": 22, "effective_density_of_conduction_states_at_300_K_per_cm3": 2.5e+21, "conduction_bottom_at": "Γ", "distance_to_the_next_conduction_band_eV": 0.0, "hole_mass_mₑ": 1.4, "hole_masses_by_direction_mₑ": {"in the ab plane": 3.0, "along c": 0.65}, "hole_density_of_states_mass_mₑ": 5.6, "effective_density_of_valence_states_at_300_K_per_cm3": 3.3e+20, "valence_top_at": "near k = (0.13, 0.13, 0)", "distance_to_the_next_valence_band_eV": 0.11}, "ground_state": {"method": "r²SCAN+rVV10", "program": "dft", "energy_above_hull_meV_per_atom": 22, "magnetic_order": "none"}, "notes_on_the_results": {"notes": ["HSE06 puts the conduction bottom at M, so the electrons' masses may differ from these.", "The conduction band may be cerium's 4f, which r²SCAN misplaces.", "The remaining notes are on the crystal's structure and ground state.", "The crystal lies 22 meV per atom above another structure of this formula, one from Alexandria in space group R-3m.", "At its size, the gap in r²SCAN+rVV10 is typically 20 to 40% too narrow, by our tests, and can be under half the real one.", "Its Ce comes out tetravalent, with no moment, which is doubtful in a compound without N, O, F or Cl: in our tests Ce was trivalent in all 30 such compounds that had a gap and a measured structure, though most of their formulas ask for that. So the real crystal, if it exists, may have moments on Ce, and then a narrower gap or none, whatever the method's usual error."], "on_the_method": {"known_error": "We have no test on bands as narrow as its electrons', whose masses depend strongly on the functional, and whose real carriers often hop as small polarons."}}, "run_times": {"this_property": ["r²SCAN+rVV10 single point with band energies, 2 runs (8 atoms, 147 k-points): 13 s (bands at 1 k-point) and 19 s (bands at 28 k-points) on 4 vCPUs (Intel Xeon).", "r²SCAN+rVV10 single point with band energies, 5 runs (8 atoms, 147 k-points): from 9 s (bands at 247 k-points) to 26 s (bands at 320 k-points) on 16 vCPUs (Intel Xeon), summing to 80 s.", "BoltzTraP2, band interpolation and Boltzmann transport (8 atoms, 19 bands, 654 irreducible k-points): 33 s on 4 vCPUs (AMD EPYC).", "Together these used 26 vCPU-minutes."]}}